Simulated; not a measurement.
{"formula": "NaNd2IrO6", "space_group": "P2_1/c", "property": "surface energy and band edges", "of": {"face": "(1 1 -3)", "termination": "O, with 2 O at 0.49 Å beneath it as cut"}, "method": {"name": "r²SCAN on a slab", "program": "our DFT code", "known_error": "Magnets with a gap are untested, and on ten faces of other crystals ionisation energies were on average 0.8 eV too low in r²SCAN and 0.4 eV off in HSE06, and up to 1.7 and 1.1 too low."}, "notes": ["The slab was started in the crystal's magnetic order, and no other was tried at the face.", "The band edges are the crystal's own, and leave out the face's states in the gap.", "The moments are sizes, for each element's outermost atoms, however deep those lie. Each is within a sphere whose radius is about 0.4 of its atom's shortest bond, so a change in that bond at the face changes the value by that alone.", "The cut isn't flat, but goes round some atoms.", "The cut breaks 12.9 Nd–O (2.33 to 2.89 Å), 6.5 Na–O (2.23 to 2.33 Å) and 2.2 Ir–O (1.99 Å) bonds per nm², for the two new faces together.", "The slab's atoms weren't shaken in DFT, so any distortion that orders the orbitals at the face may have been missed. In our tests with a U on six faces whose ions have a choice of orbitals, shaking lowered two surface energies, by 12 and 23%.", "The band edges leave out the 4f levels of Nd, which may really lie in the gap and set the ionisation energy or the affinity.", "Spin–orbit coupling is left out, which can narrow the gap, and move a band edge by tenths of an eV if that has Ir character.", "The slab is bare and stoichiometric. A learned potential (PET-OMat) chose its cut and starting positions, from which r²SCAN relaxed it, with its middle held. A reconstruction may have been missed.", "The remaining notes are on the crystal's structure and ground state.", "Nd is calculated as trivalent, with its 4f electrons held in the core, so their moment and levels are left out. Its PAW file is pslibrary's, regenerated with an added f projector that was set by agreement with VASP.", "r²SCAN can choose the wrong magnetic order, or give one to a crystal that really has none."], "caution": "The crystal's structure or ground state is in some doubt; see the notes after the results.", "structure": {"cell": {"a": 5.498, "b": 5.908, "c": 9.518, "beta": 123.13}, "sites": [["Na", "2a", 0, 0, 0], ["Nd", "4e", 0.2245, 0.0736, 0.7441], ["Ir", "2d", 0.5, 0, 0.5], ["O", "4e", 0.1493, 0.1753, 0.4468], ["O", "4e", 0.279, 0.722, 0.438], ["O", "4e", 0.3776, 0.0452, 0.2629]], "relaxed_in": "r²SCAN", "starting_structure": "a measured one from the Crystallography Open Database", "slab": {"atoms": 240, "thickness_A": 16.8, "surface_cell": {"a": 13.82, "b": 14.26, "gamma": 70.2}}}, "values": {"surface_energy_J_per_m2": 1.11, "ionisation_energy_eV": 4.53, "electron_affinity_eV": 4.18, "gap_at_face_eV": 0.25, "empty_surface_states_below_conduction_bottom_eV": 0.1, "tensile_surface_stress_averaged_over_directions_N_per_m": 0.2, "outer_atoms_move_out_from_slab_middle_A": {"O": -0.15}, "moment_within_spheres_of_topmost_atoms_μB": {"Ir": 0.89}, "their_moment_within_spheres_in_the_crystal_μB": {"Ir": 0.83}}, "ground_state": {"method": "r²SCAN", "program": "our DFT code", "energy_above_hull_meV_per_atom": 0, "magnetic_order_without_4f_moments": "antiferromagnetic"}, "notes_on_the_results": {"notes": ["HSE06 wasn't run on this slab, and so gives no band edges, but it gives the crystal a gap of 1.59 eV.", "The remaining notes are on the crystal's structure and ground state.", "Without a U, the gap in r²SCAN of a compound with moments on an open d shell can be several times too narrow.", "The ground state leaves out spin–orbit coupling, which is strong on Ir, and can change or remove the moments, and with them the order and any gap.", "By the formula's charges, its Ir has four 5d electrons, and in an octahedron spin–orbit coupling usually leaves such an ion with no moment (J = 0). So the real crystal may well have no moments on Ir, and no order of them. In our tests K₂OsBr₆ and Ba₂YIrO₆ kept their moments even with the coupling, though both are really non-magnetic (Warzanowski et al., doi:10.1103/PhysRevB.108.125120, 2023; and Hammerath et al., arXiv:1707.06027, 2017)."]}, "run_times": {"this_property": ["The learned potential PET-OMat, first guess at the structure, which DFT may not use (40 atoms): 11 s on 4 vCPUs (AMD EPYC).", "The learned potential PET-OMat, screening and relaxations of candidate slabs, 4 runs: from 2.3 min (at most 96 atoms, 1 face) to 25 min (at most 200 atoms, 10 faces) on 16 vCPUs (AMD EPYC), summing to 40 min.", "Our DFT code, r²SCAN relaxation in a fixed cell, 9 runs (spin-polarised, cell with vacuum): from 2.2 min (40 atoms, 15 k-points, 7 steps) to 12 min (160 atoms, 4 k-points, 9 steps) on 16 vCPUs (AMD EPYC), summing to 61 min.", "Our DFT code, r²SCAN relaxation in a fixed cell (240 atoms, 4 k-points, spin-polarised, cell with vacuum, 7 steps): 9.4 min on 32 vCPUs (AMD EPYC).", "Our DFT code, r²SCAN single point, 21 runs (spin-polarised): from 43 s (40 atoms, 9 k-points, cell with vacuum) to 18 min (120 atoms, 18 k-points, cell with vacuum) on 16 vCPUs (AMD EPYC), summing to 1.8 h.", "Our DFT code, r²SCAN single point, 2 runs (120 atoms, 50 k-points, spin-polarised, cell with vacuum): 15 to 21 min each on 32 vCPUs (AMD EPYC).", "Our DFT code, r²SCAN single point with band energies, 7 runs (spin-polarised): from 28 s (40 atoms, 18 k-points, bands at 1 k-point) to 29 min (240 atoms, 6 k-points, bands at 14 k-points, cell with vacuum) on 16 vCPUs (AMD EPYC), summing to 72 min.", "Our DFT code, HSE06 single point with band energies (40 atoms, 18 k-points, bands at 3 k-points, spin-polarised): 13 min on 32 vCPUs (AMD EPYC).", "Our DFT code, HSE06 single point, 3 runs (80 atoms, spin-polarised, cell with vacuum): from 99 min (6 k-points) to 2.2 h (4 k-points) on 32 vCPUs (AMD EPYC), summing to 5.9 h.", "Our DFT code, HSE06 single point (40 atoms, 9 k-points, spin-polarised, cell with vacuum): 42 min on 16 vCPUs (AMD EPYC).", "Together these used 305 vCPU-hours.", "These runs were for 5 cuts of its faces together."]}}